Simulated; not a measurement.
{"formula": "NiSBr", "space_group": "Pmmn", "property": "band gap", "method": {"name": "HSE06, without phonons or spin–orbit coupling", "program": "dft", "known_error": "In our tests on 44 magnetic insulators of 3d metals, HSE06 missed the measured gap, mostly an edge of absorption, by 0.7 eV on average, and was usually too wide."}, "notes": ["Whether the gap is direct is judged in the zone of the magnetic cell, which is twice as large as the crystal's primitive cell and folds its bands.", "HSE06 can hold up moments and open a false gap in a compound that is really a metal, as many with one d electron or a mixed valence are.", "The remaining notes are on the crystal's structure and ground state.", "Without a U, r²SCAN+rVV10 can turn an insulating oxide or halide with moments into a metal.", "r²SCAN+rVV10 can give a metal moments that are too large, or that the real one lacks, and can choose the wrong order."], "values": {"band_gap_eV": 0.06, "gap_type": "indirect", "least_direct_gap_eV": 0.38, "sizes_of_the_largest_moments_within_atomic_spheres_μB": {"Ni": 0.89, "S": 0.1}}, "structure": {"origin_choice": 2, "cell": {"a": 3.345, "b": 4.759, "c": 7.498}, "sites": [["Ni", "2a", 0.25, 0.25, 0.117], ["S", "2b", 0.25, 0.75, 0.0808], ["Br", "2b", 0.25, 0.75, 0.6545]], "relaxed_in": "r²SCAN+rVV10", "starting_structure": "a calculated one, made by putting other elements into a structure from the Materials Project or the Crystallography Open Database and relaxing it with the learned potential PET-OMat"}, "ground_state": {"method": "r²SCAN+rVV10", "program": "dft", "energy_above_hull_meV_per_atom": 138, "band_gap_eV": 0.0, "magnetic_order": "antiferromagnetic"}, "run_times": {"this_property": ["HSE06 single point with band energies, 3 runs (12 atoms, 72 k-points, spin-polarised): from 50 s (bands at 11 k-points) to 61 s (bands at 20 k-points) on 16 vCPUs (AMD EPYC), summing to 2.8 min.", "PBEsol+U single point, 6 runs (12 atoms, 15 k-points, spin-polarised): 4 to 8 s each on 4 vCPUs, summing to 36 s.", "PBEsol+U search for the lowest filling of the orbitals (12 atoms, 15 k-points, spin-polarised, light settings): 7 s on 4 vCPUs (Intel Xeon 6975P-C).", "HSE06 single point with band energies (12 atoms, 72 k-points, bands at 11 k-points, spin-polarised): 5.9 min on 16 vCPUs (AMD EPYC).", "Together these used 2.4 vCPU-hours."]}}